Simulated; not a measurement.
{"formula": "K2Te", "space_group": "Fm-3m", "property": "infrared spectrum", "method": {"name": "r²SCAN+rVV10, from the harmonic vibrations at Γ and the Born charges, with the response to a field in r²SCAN", "program": "dft", "known_error": "In our tests of r²SCAN on 200 measured infrared and Raman lines of 41 crystals, half of the frequencies were within 1.6% and nine in ten within 7%, soft ones worst, but no intensity was compared with a measurement."}, "notes": ["By symmetry, the optical modes are T2g, seen in Raman spectra alone; and T1u, seen in infrared spectra alone.", "Only a few kinds of bond are examined in naming a mode's motion, so it may also stretch others.", "The lines are at their harmonic, transverse frequencies. Stability away from Γ wasn't calculated. Intensities are areas, averaged over directions and for a mole of the formula as it's written. A relative one has the largest as 100, and is null where symmetry forbids the line. Only the main shares of the kinetic energy are given.", "The values leave out spin–orbit coupling.", "The remaining notes are on the crystal's structure and ground state.", "The gap in r²SCAN+rVV10 is typically 20 to 30% too narrow, by our tests.", "With spin–orbit coupling a gap in r²SCAN+rVV10 is usually too narrow, so it needn't be nearer the real one than the gap without."], "structure": {"cell": {"a": 8.12}, "sites": [["K", "8c", 0.25, 0.25, 0.25], ["Te", "4a", 0, 0, 0]], "relaxed_in": "r²SCAN+rVV10", "starting_structure": "a measured one from the Crystallography Open Database"}, "values": {"infrared_active_lines": 1, "strongest_line_cm-1": 112, "its_intensity_km_per_mol": 215, "total_intensity_km_per_mol": 215, "highest_polar_longitudinal_frequency_cm-1": 144, "lines": [{"frequency_cm-1": 112, "symmetry": "T1u", "relative_intensity": 100, "raman_active": false, "kinetic_energy": "K 62%, Te 38%", "motion": "stretches K–Te"}, {"frequency_cm-1": 115, "symmetry": "T2g", "relative_intensity": null, "raman_active": true, "kinetic_energy": "K 100%"}]}, "ground_state": {"method": "r²SCAN+rVV10", "program": "dft", "energy_above_hull_meV_per_atom": 0, "magnetic_order": "none"}, "notes_on_the_results": {"notes": ["The Born charges, as means over directions and each element's atoms, are 0.94 for K and −1.89 for Te. A flat surface's strongest phonon polariton, at which the permittivity is −1, lies at 137 cm⁻¹."]}, "run_times": {"this_property": ["r²SCAN+rVV10 finite-difference Γ-point phonons with their ground state (3 atoms, 5×5×5 k-mesh): 14 s on 4 vCPUs (AMD EPYC).", "r²SCAN DFPT permittivity and Born charges with their ground state (3 atoms, 5×5×5 k-mesh, further k-points of its own for the field's response): 7 s on 4 vCPUs (AMD EPYC).", "Together these used 84 vCPU-seconds."]}}